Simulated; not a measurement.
{"step": "CH3CH* → CH3* + CH*", "face": "CsCl-type RuSi(110)", "about": "Part of a network of reactions for the thermal atomic layer deposition of RuSi on itself. The slab was cut from the crystal at rev-vdW-DF2's lattice (a = 2.931 Å), and is 6.3 Å thick, with its lowest 50% of atoms held and Ru and Si outermost. In rev-vdW-DF2 it had the lowest surface energy of 8 endings of 5 low-index faces that aren't polar, each in its smallest cell, at chemical potentials midway between those of the film's equilibria with its two neighbouring solids. In rev-vdW-DF2's tests of this slab with Cl, CO and an adatom, a finer k-mesh than the energies' moved an energy of adsorption by up to 0.03 eV (1.5%), a wider cell (where the site was the same) by 0.02 eV (1.1%), and more held layers by 0.04 eV (2.2%), where the percentages are of those energies' mean size. The film is taken to be this form of the crystal, though it may grow in another, or be amorphous.", "method": "Plane-wave PAW DFT in our DFT code. rev-vdW-DF2 made the structures and vibrations, from starts that learned potentials proposed, and r²SCAN+rVV10, optB88-vdW and RPBE are single points on those structures. optB88-vdW is close kin to rev-vdW-DF2, so their agreement shows little, and RPBE has no dispersion, so it binds large fragments too weakly. A star marks what is adsorbed. Each fragment is alone in its cell on a clean face, where a film that grows is crowded and rough. Energies are electronic, with no zero-point energy unless they say so. The slab is Ru32Si32, with its lowest 32 atoms held, in a cell of 0.97 nm² by 22.5 Å, with a dipole correction. Its k-mesh is 2×2 shifted for structures and 3×3 for energies, which are extrapolated from a Gaussian smearing of 0.2 eV. Each energy had a search for lower electronic states. rev-vdW-DF2's also tested for a magnet, and the other methods have spin only where it found one. Wavenumbers are with the slab held still, so by the reduced mass the stretch of a bond to one of its atoms is too low, by up to about half where that atom is much the lighter. Reactants and products are each at their lowest found, and apart, from runs that aren't among those timed here. Atoms count as bonded within 1.22 times the sum of their covalent radii plus 0.1 Å, and hollows of different stacking aren't told apart.", "search": "The learned potential PET-MAD began 18 scans and 40 guesses with the bonds half made, and refined the lowest, which it also tried at 24 other places. Another learned potential climbed from 32 copies of the lowest tops. DFT tried 1 of the lowest paths, and a lower one may exist. Moves between sites and conformers are taken to be faster than the step. One calculator jumped between all these structures, which is the likely cause of any warning on its trajectory's energy.", "known_errors": ["Against 15 barriers of small molecules on Ru, Rh, Ir and NiAl, derived from measurements (three are those of functionals that match molecular beams, one of them RPBE), the mean absolute error was 0.41 eV (46% of the mean size) in rev-vdW-DF2, 0.50 (55%) in r²SCAN+rVV10, 0.35 (39%) in optB88-vdW and 0.16 (18%) in RPBE. On average rev-vdW-DF2 put the 7 from the gas 0.56 eV (77%) too low, the 5 splittings on the surface 0.29 eV (31%) too low and the 3 recombinations 0.28 eV (22%) too high. In rev-vdW-DF2, 29 differences between them of over 0.2 eV (0.87 on average) were 58% off, and 86% had the right sign. So rev-vdW-DF2 missed our pass mark (0.2 eV and 25%, with differences under 50% off and 85% right in sign). RPBE met it. Trends between faces are barely tested. No measured case had a halogen, a precursor or a large ligand, or was on Mo or a silicide.", "A random 162 steps were searched again on PET-MAD alone, about three times as hard and from another seed. In rev-vdW-DF2 its top was over 0.1 eV lower (about 14% of a typical barrier) in 24, and that much higher in 11. Only 10 of the lower ones were converged saddles that lead to the products, and those were at most 0.5 eV lower.", "As a test of the program alone, VASP made r²SCAN+rVV10 single points on the same structures for 1099 steps of smaller fragments without spin. Its barriers differed from our DFT code's by a mean 0.004 eV (0.6% of their mean size), and by at most 0.03."], "outcome": "The top is a saddle that was converged on DFT's forces, with a negative curvature along its mode. DFT relaxations from its two sides gave the structures before and after it. Those could stop at 0.05 eV/Å, so either may be a shelf and no true minimum.", "top_above_the_reactants_eV": {"rev-vdW-DF2": 1.11, "r²SCAN+rVV10": 1.17, "optB88-vdW": 1.12, "RPBE": 1.21, "range": "0.10 eV, 9% of their mean size (0.06 eV without RPBE)"}, "reaction_energy_eV": {"rev-vdW-DF2": 0.33, "r²SCAN+rVV10": 0.39, "optB88-vdW": 0.29, "RPBE": 0.39, "range": "0.10 eV, 29% of their mean size (0.10 eV without RPBE)", "signs": "agree"}, "rates": {"about": "By transition-state theory, at kT/h over the highest in free energy of the top and the two sides, with no tunnelling, diffusion or count of equivalent paths. Where two fragments meet, a constant is per site, and is to be multiplied by both coverages. The adsorbate's atoms vibrate harmonically on a rigid slab, with imaginary modes and those under 50 cm⁻¹ raised to that, which understates the entropy of what is loosely bound.", "°C": [200, 300, 400], "forward": {"rev-vdW-DF2_zero_point_change_to_the_top_eV": -0.04, "rev-vdW-DF2_prefactor_over_the_top_at_300_°C_per_s": "4.8e+12", "log10_rate_constant_per_s": {"rev-vdW-DF2": [1.2, 3.3, 4.7], "r²SCAN+rVV10": [0.6, 2.8, 4.3], "optB88-vdW": [1.1, 3.2, 4.7], "RPBE": [0.2, 2.4, 4.0], "range": [1.0, 0.9, 0.7], "range_without_RPBE": [0.6, 0.5, 0.4]}}, "backward": {"rev-vdW-DF2_zero_point_change_to_the_top_eV": 0.02, "rev-vdW-DF2_prefactor_over_the_top_at_300_°C_per_s": "8.4e+11", "log10_rate_constant_per_s": {"rev-vdW-DF2": [3.4, 4.9, 5.9], "r²SCAN+rVV10": [3.5, 4.9, 6.0], "optB88-vdW": [2.9, 4.5, 5.6], "RPBE": [3.0, 4.5, 5.6], "range": [0.6, 0.4, 0.4], "range_without_RPBE": [0.6, 0.4, 0.4]}}}, "in_rev-vdW-DF2": {"apart": {"CH3CH*": "C to 2 Ru and 1 Si; H to 1 Ru", "CH3*": "C to 1 Ru", "CH*": "C to 2 Ru and 1 Si"}, "along_the_path": {"before": {"eV_against_the_top_on_the_structures_mesh": -0.97, "parting_C1–C3_Å": 1.49, "bonded": "C to 2 Ru and 1 Si; H to 1 Ru (×2); C to 1 Ru"}, "top": {"eV_against_the_top_on_the_structures_mesh": 0.0, "parting_C1–C3_Å": 1.97, "bonded": "C to 2 Ru and 1 Si; C to 1 Ru"}, "after": {"eV_against_the_top_on_the_structures_mesh": -0.69, "parting_C1–C3_Å": 2.71, "bonded": "C to 2 Ru and 1 Si; C to 1 Ru"}}, "at_the_top": {"bonds_to_the_slab_Å": {"C1–Si(s)": [1.85], "C1–Ru(s)": [2.11, 2.16], "C3–Ru(s)": [2.33]}, "own_bonds_Å": {"C1–H2": 1.1, "C3–H4": 1.09, "C3–H5": 1.1, "C3–H6": 1.1}, "bader_charge_e": -0.99, "bader_charges_e": {"C1": -1.01, "H2": 0.07, "C3": -0.15, "H4": 0.03, "H5": 0.04, "H6": 0.03}, "work_function_eV": {"clean": 5.14, "with_it": 4.69}, "d_band_centre_of_the_bonded_atoms_when_clean_eV": -1.33, "largest_move_of_a_slab_atom_Å": 0.3, "wavenumbers_cm-1": "496i 133 264 279 347 423 565 692 754 833 1050 1176 1390 1403 2915 2992 3008 3075", "structure_Å": "C1 0.00 0.00 1.13; H2 0.35 0.50 2.04; C3 -0.41 -1.55 2.27; H4 0.49 -1.50 2.89; H5 -0.73 -2.60 2.18; H6 -1.24 -1.00 2.71; Si(s) -1.26 0.82 0.05; Ru(s) 0.00 -1.78 -0.01; Ru(s) 1.65 0.61 -0.12"}}, "run_times": ["a search for a fragment's poses with the learned potential PET-MAD (70 atoms): 107 s on 16 vCPUs (AMD EPYC).", "a search for a step's saddles with the learned potential PET-MAD (70 atoms): 681 s on 16 vCPUs (AMD EPYC).", "rev-vdW-DF2 search for a saddle and its ends in our DFT code, with the learned potential PET-MAD choosing the steps (70 atoms): 244 s on 16 vCPUs (AMD EPYC).", "rev-vdW-DF2 relaxation of a slab in our DFT code (64 atoms): 22 s on 16 vCPUs (AMD EPYC).", "rev-vdW-DF2 single point on a slab in our DFT code, with a search for lower electronic states, 3 runs (64 to 70 atoms): 13 to 238 s each on 16 vCPUs (AMD EPYC, Intel Xeon).", "r²SCAN+rVV10 single point on a slab in our DFT code, with a search for lower electronic states, 2 runs (64 to 70 atoms): 57 to 123 s each on 16 vCPUs (AMD EPYC).", "optB88-vdW single point on a slab in our DFT code, with a search for lower electronic states, 2 runs (64 to 70 atoms): 25 to 28 s each on 16 vCPUs (AMD EPYC).", "RPBE single point on a slab in our DFT code, with a search for lower electronic states, 2 runs (64 to 70 atoms): 15 to 34 s each on 16 vCPUs (AMD EPYC).", "searches for saddles and their ends with a learned potential, and not DFT (70 atoms): 11 s on one shared H100.", "rev-vdW-DF2 force constants of an adsorbate by finite differences in our DFT code (70 atoms): 281 s on 16 vCPUs (AMD EPYC)."]}